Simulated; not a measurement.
{"formula": "SrYAl3O7", "space_group": "Cmm2", "property": "surface energy and band edges", "of": {"face": "(1 1 0)", "terminations": ["Al, with O at 0.11 Å beneath it as cut", "YO, with SrO2 at 1.39 Å beneath it as cut"]}, "method": {"name": "r²SCAN on a slab", "program": "dft"}, "notes": ["The slab's two sides differ, so its energy and stress are their means, and any pair of numbers is in the order of the terminations.", "The slab is bare and stoichiometric. A learned potential (PET-OMat) chose its cut.", "The remaining notes are on the crystal's structure and ground state.", "The gap in r²SCAN is typically 20 to 30% too narrow, by our tests."], "caution": "Some of these results are doubtful; see the notes after them.", "values": {"mean_surface_energy_J_per_m2": null, "ionisation_energy_eV": null, "electron_affinity_eV": null}, "structure": {"cell": {"a": 10.906, "b": 11.109, "c": 5.118}, "sites": [["Sr", "4e", 0, 0.1611, 0], ["Y", "4d", 0.3405, 0, 0.0268], ["Al", "4c", 0.25, 0.25, 0.4998], ["Al", "4d", 0.1498, 0, 0.47], ["Al", "4e", 0, 0.3601, 0.5496], ["O", "2a", 0, 0, 0.3583], ["O", "2b", 0, 0.5, 0.7127], ["O", "4d", 0.1628, 0, 0.8054], ["O", "4e", 0, 0.3746, 0.2106], ["O", "8f", 0.1257, 0.2897, 0.6952], ["O", "8f", 0.2203, 0.122, 0.3034]], "relaxed_in": "r²SCAN", "starting_structure": "a calculated one from the Materials Project", "slab": {"atoms": 72, "thickness_A": 23.3, "surface_cell": {"a": 5.12, "b": 7.78, "gamma": 90.0}}}, "ground_state": {"method": "r²SCAN", "program": "dft", "energy_above_hull_meV_per_atom": 18, "magnetic_order": "none"}, "notes_on_the_results": {"notes": ["As cut, the slab has an electric field inside, from a polar cut or from charge that passes between its sides, and it wasn't relaxed. Another termination of this face needn't have one. Such a field tilts a slab's levels, and makes its energy depend on its thickness. So its figures are unreliable, and none is given as a value.", "The cut breaks 10.0 Y–O (2.37 to 2.91 Å), 5.0 Al–O (1.75 to 1.77 Å) and 5.0 Sr–O (2.52 to 2.61 Å) bonds per nm², for the two new faces together."], "on_the_method": {"known_error": "None applies, since it gives no value."}}, "run_times": {"this_property": ["The learned potential PET-OMat, first guess at the structure, which DFT may not use (24 atoms): 7 s on 4 vCPUs (AMD EPYC).", "The learned potential PET-OMat, screening and relaxations of candidate slabs, 5 runs (at most 128 atoms): from 2.4 min (1 face) to 15 min (14 faces) on 16 vCPUs, summing to 34 min.", "r²SCAN single point, 14 runs: from 14 s (72 atoms, 8 k-points, cell with vacuum) to 3.9 min (72 atoms, 77 k-points, cell with vacuum) on 16 vCPUs, summing to 19 min.", "r²SCAN single point, 5 runs: from 24 s (24 atoms, 45 k-points) to 75 s (48 atoms, 24 k-points) on 4 vCPUs (Intel Xeon), summing to 3.2 min.", "r²SCAN relaxation in a fixed cell, 3 runs (cell with vacuum): from 52 s (72 atoms, 8 k-points, 9 steps) to 75 s (96 atoms, 6 k-points, 8 steps) on 16 vCPUs (Intel Xeon), summing to 3.1 min.", "r²SCAN single point with band energies (72 atoms, 8 k-points, bands at 18 k-points, cell with vacuum): 77 s on 16 vCPUs (Intel Xeon).", "r²SCAN single point with band energies, 2 runs (24 atoms, bands at 1 k-point): 14 s (16 k-points) and 23 s (36 k-points) on 4 vCPUs (Intel Xeon).", "HSE06 single point with band energies (24 atoms, 16 k-points, bands at 1 k-point): 28 s on 16 vCPUs (AMD EPYC).", "Together these used 16 vCPU-hours.", "These runs were for 5 cuts of its faces together."]}}